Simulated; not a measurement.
{"formula": "Hf2AsS2", "space_group": "R-3m", "property": "Bader charges", "method": {"name": "r²SCAN+rVV10, with Bader's analysis of the density", "program": "our DFT code", "known_error": "In our tests on over 100 crystals, our DFT code's and VASP's mean charges of an element differed by 0.01 e in the median, and by about 0.3 e at most, in perchlorates, where our DFT code's match a calculation with all the electrons."}, "notes": ["A Bader charge is not an oxidation state: in a salt it's usually smaller, and in an alloy it also counts how the atoms share the space.", "Our own script averages the atoms' charges, and gives any maximum of the density on a bond between two like atoms of a non-metal or metalloid to those atoms.", "Electrons between the atoms, as in an electride, count as an atom's unless the density has a maximum there.", "The values leave out spin–orbit coupling."], "structure": {"cell": {"a": 3.691, "c": 27.031}, "sites": [["Hf", "6c", 0, 0, 0.3938], ["As", "3a", 0, 0, 0], ["S", "6c", 0, 0, 0.2215]], "relaxed_in": "r²SCAN+rVV10", "starting_structure": "a calculated one from the Alexandria database"}, "values": {"mean_charges_e": {"Hf": 1.99, "As": -1.71, "S": -1.14}, "mean_basin_volumes_Å3": {"Hf": 13.0, "As": 24.5, "S": 27.9}}, "ground_state": {"method": "r²SCAN+rVV10", "program": "our DFT code", "energy_above_hull_meV_per_atom": 54, "magnetic_order": "none"}, "run_times": {"this_property": ["Our DFT code, r²SCAN+rVV10 single point with Bader charges (5 atoms, 1,024 k-points): 16 s on 4 vCPUs (AMD EPYC)."]}}